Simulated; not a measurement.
{"formula": "SrZnAl", "space_group": "Pnma", "property": "optical response and colour of a metal", "method": {"name": "r²SCAN", "program": "dft", "known_error": "In our tests on 21 metals, its reflectance near 633 nm missed the measured one by 4 percentage points in the median, but by 19 to 28 in copper, TiN and AuAl₂, and in an earlier test by 38 in VN."}, "notes": ["The spectrum is that of independent particles, without local fields or spin–orbit coupling. The free electrons' damping isn't calculated, but taken as 0.1 eV. The transitions between bands are smeared by 0.1 eV, and their lifetimes, which would smooth peaks and dips, are left out.", "A reflectance is a flat surface's at normal incidence, and the colour is that of its mirror reflection in daylight. They and ε are means over polarisations. The film is free-standing and has that mean ε, and the sunlight is AM1.5G. The sphere is far smaller than the wavelength, and a value for a range is a mean over photon energy. The dip is the lowest clear local minimum from 390 to 750 nm, and its place is only rough.", "The lowest plasmon is taken as the first energy at which ε₁ rises through zero with an ε₂ under 2, or under 5 if that zero is sharp. The strongest peak of energy loss can lie far higher. Over 8 eV ε₁ often grazes zero, so the plasmon can be many eV wide, and another zero could have counted. Its energy hasn't been tested against measurement."], "structure": {"cell": {"a": 7.78, "b": 4.66, "c": 8.016}, "sites": [["Sr", "4c", 0.0051, 0.25, 0.1963], ["Zn", "4c", 0.3123, 0.25, 0.9117], ["Al", "4c", 0.1774, 0.25, 0.5822]], "relaxed_in": "r²SCAN", "starting_structure": "a calculated one from the Alexandria database"}, "values": {"unscreened_plasma_energy_of_free_electrons_eV": 3.52, "least_unscreened_plasma_energy_over_polarisations_eV": 2.74, "polarisation_of_plasmon_and_onset": "along b", "lowest_plasmon_eV": 11.48, "interband_onset_eV": null, "reflectance_percent": {"450 nm": 51, "550 nm": 63, "633 nm": 60, "650 nm": 59}, "permittivity_at_633_nm": {"ε1": -1.5, "ε2": 28}, "dip_in_reflectance": {"wavelength_nm": 450, "reflectance_percent": 51}, "interband_ε2": {"0.5 eV": 34, "0.75 eV": 29, "1 eV": 26, "1.25 eV": 21, "1.5 eV": 22, "2 eV": 28, "3 eV": 13, "5 eV": 3.9}, "plasmonic_quality_−ε1/ε2_at_633_nm": 0.05, "colour_CIELAB": {"L*": 83, "a*": -4, "b*": 8, "C*": 9}, "sunlight_absorbed_by_an_opaque_piece_percent": 42, "daylight_through_a_10_nm_film_percent": 21, "width_of_hyperbolic_range_eV": 0.0, "absorption_of_a_small_sphere_in_water_um2_per_um3": {"400 to 700 nm": 17, "700 to 1350 nm": 5.3}, "mean_interband_ε2_from_800_to_2500_nm": 26}, "ground_state": {"method": "r²SCAN", "program": "dft", "energy_above_hull_meV_per_atom": 20, "magnetic_order": "none"}, "notes_on_the_results": {"notes": ["The free electrons' plasma energy is 3.52 eV (2.7 along a, 4.2 along b and 3.5 along c). The plasmon is given for light polarised along b, where the crystal conducts best. That polarisation's ε₁ first rises through zero at 2.69 eV, but with an ε₂ of 10 that is too damped to count as a plasmon. The lowest zero that is sharp, or has little loss, is the plasmon at 11.48 eV.", "Up to 8 eV, the mean ε₂ of the transitions between bands has a local peak of 28 at 1.9 eV. For light polarised along b, the ε₂ of the transitions between bands is already over 1 at 0.3 eV, the lowest energy that is looked at, so no onset is given. A clear window, in which it stays under 1 just above the plasmon, is looked for only where the plasmon lies under 5 eV.", "At 633 nm, by axis, ε is −1.9 + 27i along a, −4.0 + 19i along b and 1.5 + 38i along c. Depending on the polarisation, it reflects 59% along a, 57% along b and 63% along c, a contrast of 5 points by the unrounded values.", "The absorption of a small sphere of it in water has no strong, clear peak between 0.5 and 5 eV, but rises to 135 μm² per μm³ by 5 eV. The sphere's plasmon needs ε₁ near −3.5 and a small ε₂.", "From 0.81 eV to 1.97 eV, ε₁ is negative for one polarisation and positive for another, and that is the widest of several such stretches. But to count as hyperbolic it has to be larger in size than ε₂ in both, and no such range is 0.05 eV wide. Within that stretch it comes nearest at 1.16 eV, where ε is 16 + 17i along a, −11 + 26i along b and −1.2 + 24i along c."]}, "run_times": {"this_property": ["r²SCAN single point with independent-particle optics (12 atoms, 224 k-points, 112-point k-mesh for the optics, 153 bands, k·p interpolation between the k-points): 86 s on 4 vCPUs (AMD EPYC)."]}}